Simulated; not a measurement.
{"formula": "KSe2I4", "space_group": "P1", "property": "orbital make-up of the electronic states", "method": {"name": "r²SCAN+rVV10, with Löwdin's projections of the states", "program": "our DFT code", "known_error": "In our tests on 61 crystals, our DFT code and VASP agreed within 0.05 eV on a centre and 1 point on a share nine times in ten, but another choice of orbitals often changes a share by 10 to 60% of itself, and typically moves a centre by 0.1 eV, or by 0.3 for an early metal's d and 0.7 for a metal's p."}, "notes": ["Our DFT code projects the states on free atoms' orbitals, made orthogonal by Löwdin's method, and our own script averages over energy, so counts and shares are approximate.", "A shell's centre is the mean energy of the middle 80% of its filled states, over all its element's atoms, and its marks are the means around their 10% and 90% points. Its count includes its share of the bonds, so a formally empty shell has one too.", "Energies are from the valence-band top, and states are counted down to −17 eV. A shell may have gaps between its marks, so its centre is a mean and needn't be a level. Weight in a distant band can pull a mark far out, and the centre too.", "The shares of the highest filled and the lowest empty state are means over any states that are degenerate with them. Those within 0.3 eV can differ, since a flatter band nearby can outweigh that state.", "The rest of the states lies in shells that aren't named, such as most elements' outer s, or in no orbital, as between the atoms. Most metals' empty p shells aren't projected on, so their neighbours' counts and shares take in part of that weight.", "These states are calculated without spin–orbit coupling, which would split I 5p and Se 4p.", "The remaining notes are on the crystal's structure and ground state.", "The gap of a halide in r²SCAN+rVV10 is typically 25 to 35% too narrow, by our tests.", "With spin–orbit coupling a gap in r²SCAN+rVV10 is usually too narrow, so it needn't be nearer the real one than the gap without."], "caution": "The crystal's structure or ground state is in some doubt; see the notes after the results.", "structure": {"cell": {"a": 5.805, "b": 10.562, "c": 9.712, "alpha": 81.35, "beta": 79.73, "gamma": 74.9}, "sites": [["K", "1a", 0, 0, 0], ["K", "1a", 0.4026, 0.3907, 0.355], ["Se", "1a", 0.2188, 0.2435, 0.1039], ["Se", "1a", 0.5445, 0.2692, 0.9178], ["Se", "1a", 0.6729, 0.4575, 0.9214], ["Se", "1a", 0.906, 0.4343, 0.1065], ["I", "1a", 0.3262, 0.6402, 0.6529], ["I", "1a", 0.1271, 0.2053, 0.65], ["I", "1a", 0.3301, 0.7186, 0.1758], ["I", "1a", 0.495, 0.9855, 0.7324], ["I", "1a", 0.5575, 0.9031, 0.2674], ["I", "1a", 0.8107, 0.0829, 0.3462], ["I", "1a", 0.7858, 0.515, 0.496], ["I", "1a", 0.8862, 0.747, 0.8397]], "relaxed_in": "r²SCAN+rVV10", "starting_structure": "a calculated one from the Alexandria database"}, "values": {"filled_shells": {"K 3p": {"electrons_per_atom": 6.0, "centre_eV": -13.26, "lower_mark_eV": -13.4, "upper_mark_eV": -13.0}, "Se 4p": {"electrons_per_atom": 4.1, "centre_eV": null, "lower_mark_eV": null, "upper_mark_eV": -0.6}, "I 5p": {"electrons_per_atom": 5.2, "centre_eV": -1.75, "lower_mark_eV": -4.1, "upper_mark_eV": -0.4}}, "shares_within_0.3_eV_of_the_valence_band_top_percent": {"I 5p": 63, "Se 4p": 35, "the rest": 2}, "shares_within_0.3_eV_of_the_conduction_band_bottom_percent": {"I 5p": 89, "Se 4p": 4, "the rest": 8}, "shares_of_the_highest_filled_state_percent": {"Se 4p": 75, "I 5p": 23, "the rest": 2}, "shares_of_the_lowest_empty_state_percent": {"I 5p": 85, "Se 4p": 6, "the rest": 10}}, "ground_state": {"method": "r²SCAN+rVV10", "program": "our DFT code", "energy_above_hull_meV_per_atom": 52, "magnetic_order": "none"}, "notes_on_the_results": {"notes": ["Part of Se 4p lies far down, among the s bands, which pull its lower mark down to −7.2 eV, and can pull its centre too, which comes out at −2.86 eV, so neither is given as a value.", "The highest energy at which K 3p holds most of the states is −13.09 eV, with no empty range between that and the next filled states.", "The remaining notes are on the crystal's structure and ground state.", "The crystal's relaxation moved far from the starting structure."]}, "run_times": {"this_property": ["Our DFT code, r²SCAN+rVV10 single point with density of states (14 atoms, 45 k-points, 360-point k-mesh for the density of states): 4.2 min on 16 vCPUs (Intel Xeon)."]}}